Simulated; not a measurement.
{"series": "The residual resistivity of RhAl (CsCl type) with vacancies on sites of Al", "what_changes": "their number", "about": "These values are gathered from the members' own records, and the series may have further members that aren't given here. A pair of members is compared in the methods that have both. The methods disagree on it if two put it in opposite orders, each by more than any stated margin, and it's otherwise too close to tell if one is within that margin. Signs are counted likewise. A percentage is null where the mean size is within the margin. Agreement between methods doesn't show that they're right.", "quantities": [{"quantity": "the residual resistivity, in µΩ·cm", "methods_and_checks": ["The Kubo–Greenwood formula on plane-wave DFT in VASP, with our own extrapolation from an added scattering rate η to none, in three random supercells of about 200 sites, with their atoms at rest after relaxations by a learned potential and then PBEsol. The cells' scatter leaves a value unsure by several per cent or more, in all the methods alike, so close members' order is unsure. We didn't calculate whether a crystal would hold so much disorder. We compared about 680 of our results with about 3 defects for each 100 sites, in PBEsol, with the dilute limit by another method and program, which they needn't match exactly. In hosts with ample carriers, about 530 defects with no spin gave a median of 0.99 times that limit, with four fifths between 0.78 and 1.22 times, and all between 0.3 and 2.5. Another 70 weak scatterers, whose limit is under 5 µΩ·cm, gave 0.8 to 2.3 times, and 34 that were run with spin 0.2 to 1.9. In semimetals and other hosts with few carriers, 46 gave 0.1 to 3.3 times. That leaves out the cases that we call unresolved and ten whose guests lay in another place, and no larger amount was compared. The functionals share these errors, so their spread is no bound on them. This method narrowly passed its lab check on crystals. r²SCAN (or PBEsol, for three with moments) was off by a factor of 1.32 on average, where our limit for passing is 1.35, against the measured residual resistivities of 21 crystals with 2 to 26% of vacancies or solutes. It gave 0.6 to 1.3 times the measured value, but 3.5 times for one nitride whose perfect crystal is unstable. It put in the right order all ten pairs that differ only in amount, and whose measured values differ by over 20%. None had interstitials or exchanged atoms, and none was of NiAl, TiN, Ru, Mo, Rh or Ir."], "members": [{"member": "2.8 for each 100 of all its sites, which is 6% of its Al sites", "note": "In r²SCAN, PBEsol and LDA a higher range of η moves the value by over 20%.", "r²SCAN": 11.6, "PBEsol": 11.7, "LDA": 11.4}, {"member": "6.1 for each 100 of all its sites, which is 12% of its Al sites", "note": "In r²SCAN, PBEsol and LDA the cells differ so much that the value is over 15% unsure. In PBEsol and LDA a higher range of η moves the value by over 20%.", "r²SCAN": 22.2, "PBEsol": 22.0, "LDA": 21.7}, {"member": "11.8 for each 100 of all its sites, which is 24% of its Al sites", "r²SCAN": 35.6, "PBEsol": 34.4, "LDA": 34.0}], "agreement": {"margin": 2.0, "all methods": {"on_each_member's_sign": {"agree": 3, "disagree": 0}, "on_each_pair's_order": {"agree": 3, "disagree": 0}}, "PBEsol against r²SCAN": {"on_each_member's_sign": {"agree": 3, "disagree": 0}, "on_each_pair's_order": {"agree": 3, "disagree": 0}, "mean_difference": -0.433, "mean_absolute_difference_as_percent_of_the_mean_size": 2.2, "mean_absolute_difference_in_changes_between_members_as_percent_of_their_mean_size": 5.4}, "LDA against r²SCAN": {"on_each_member's_sign": {"agree": 3, "disagree": 0}, "on_each_pair's_order": {"agree": 3, "disagree": 0}, "mean_difference": -0.767, "mean_absolute_difference_as_percent_of_the_mean_size": 3.3, "mean_absolute_difference_in_changes_between_members_as_percent_of_their_mean_size": 5.8}}}]}